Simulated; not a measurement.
{"formula": "Li2B2O4(OH)4", "space_group": "P2_1/c", "property": "electronic permittivity and Born charges", "method": {"name": "HSE06 perturbation theory, with the ions held, on the structure from r²SCAN+rVV10", "program": "dft", "known_error": "In our tests of HSE06 on 19 crystals without moments, the electronic permittivity was typically 2% from the measured one, and at worst 35% too low, but no tested crystal was molecular or hydrogen-bonded."}, "notes": ["The indices and the reflectance, at normal incidence, hold well below the gap and above the vibrations, and the polarisability is by Clausius and Mossotti's relation. A single permittivity is a mean over directions, and the single index and the reflectance follow from the mean electronic permittivity. The principal indices are listed lowest first, and the birefringence is their spread.", "Tensors have x along a and y in the plane of a and b, and a Born tensor is that of the atom at its site's listed position, with a row for each direction of the field. An element's sites are numbered in the structure's order.", "The structure's stability wasn't tested in HSE06.", "The remaining notes are on the crystal's structure and ground state.", "The gap in r²SCAN+rVV10 is typically 20 to 30% too narrow, by our tests."], "values": {"electronic_permittivity": 2.31, "refractive_index": 1.52, "principal_refractive_indices": [1.476, 1.511, 1.574], "birefringence": 0.098, "reflectance_below_the_gap": 0.043, "electronic_polarisability_Å3_per_formula_unit": 9.68, "electronic_permittivity_tensor": [[2.47, 0, 0.04], [0, 2.28, 0], [0.04, 0, 2.19]], "born_charges_e": [{"site": "Li", "mean": 1.03, "tensor": [[0.77, 0.1, -0.01], [0.07, 1.15, 0.01], [-0.05, 0.01, 1.19]]}, {"site": "H1", "mean": 0.56, "tensor": [[0.39, -0.03, -0.03], [-0.07, 0.56, 0.34], [-0.03, 0.3, 0.73]]}, {"site": "H2", "mean": 0.67, "tensor": [[1.36, 0.12, -0.04], [0.08, 0.34, -0.01], [0.02, 0, 0.32]]}, {"site": "B", "mean": 2.03, "tensor": [[2.26, -0.29, -0.12], [0.19, 2.02, 0.04], [0.02, -0.01, 1.83]]}, {"site": "O1", "mean": -0.79, "tensor": [[-0.74, 0.26, -0.13], [0.17, -0.72, 0.15], [-0.07, 0.25, -0.92]]}, {"site": "O2", "mean": -0.84, "tensor": [[-0.83, -0.01, 0.25], [0.02, -0.7, -0.19], [0.2, -0.1, -0.98]]}, {"site": "O3", "mean": -1.29, "tensor": [[-1.51, -0.43, 0.17], [-0.18, -1.35, 0.21], [0.07, 0.18, -1.02]]}, {"site": "O4", "mean": -1.38, "tensor": [[-1.7, -0.27, -0.1], [-0.38, -1.29, -0.15], [-0.15, -0.15, -1.15]]}]}, "structure": {"cell": {"a": 6.954, "b": 7.775, "c": 4.987, "beta": 98.92}, "sites": [["Li", "4e", 0.0971, 0.1744, 0.0623], ["H", "4e", 0.3439, 0.7207, 0.2603], ["H", "4e", 0.3963, 0.1339, 0.4149], ["B", "4e", 0.2004, 0.5332, 0.0287], ["O", "4e", 0.0528, 0.6235, 0.8231], ["O", "4e", 0.1046, -0.0006, 0.7719], ["O", "4e", 0.2557, 0.127, 0.415], ["O", "4e", 0.3565, 0.6537, 0.0985]], "relaxed_in": "r²SCAN+rVV10", "starting_structure": "a measured one from the Crystallography Open Database"}, "ground_state": {"method": "r²SCAN+rVV10", "program": "dft", "energy_above_hull_meV_per_atom": 97, "magnetic_order": "none"}, "notes_on_the_results": {"notes": ["Light that passes straight through the layers has indices of 1.476 and 1.511, which differ by 0.035."]}, "run_times": {"this_property": ["HSE06 single point (32 atoms, 12 k-points): 14 s on 16 vCPUs (Intel Xeon).", "HSE06 DFPT permittivity and Born charges with their ground state (32 atoms, 12 k-points, further k-points of its own for the field's response): 1.8 min on 16 vCPUs (Intel Xeon).", "Together these used 32 vCPU-minutes."]}}